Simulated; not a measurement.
{"formula": "K3AsSe3", "space_group": "P2_13", "property": "orbital make-up of the electronic states", "method": {"name": "r²SCAN+rVV10, with Löwdin's projections of the states", "program": "our DFT code", "known_error": "In our tests on 61 crystals, our DFT code and VASP agreed within 0.05 eV on a centre and 1 point on a share nine times in ten, but another choice of orbitals often changes a share by 10 to 60% of itself, and typically moves a centre by 0.1 eV, or by 0.3 for an early metal's d and 0.7 for a metal's p."}, "notes": ["Our DFT code projects the states on free atoms' orbitals, made orthogonal by Löwdin's method, and our own script averages over energy, so counts and shares are approximate.", "A shell's centre is the mean energy of the middle 80% of its filled states, over all its element's atoms, and its marks are the means around their 10% and 90% points. Its count includes its share of the bonds, so a formally empty shell has one too.", "Energies are from the valence-band top, and states are counted down to −17 eV. A shell may have gaps between its marks, so its centre is a mean and needn't be a level. Weight in a distant band can pull a mark far out, and the centre too.", "The shares of the highest filled and the lowest empty state are means over any states that are degenerate with them. Those within 0.3 eV can differ, since a flatter band nearby can outweigh that state.", "The rest of the states lies in shells that aren't named, such as most elements' outer s, or in no orbital, as between the atoms. Most metals' empty p shells aren't projected on, so their neighbours' counts and shares take in part of that weight.", "These states are calculated without spin–orbit coupling, which would split Se 4p.", "The remaining notes are on the crystal's structure and ground state.", "The gap in r²SCAN+rVV10 is typically 20 to 30% too narrow, by our tests."], "structure": {"cell": {"a": 9.635}, "sites": [["K", "4a", 0.0755, 0.0755, 0.0755], ["K", "4a", 0.3139, 0.3139, 0.3139], ["K", "4a", 0.8188, 0.8188, 0.8188], ["As", "4a", 0.5248, 0.5248, 0.5248], ["Se", "12b", 0.0045, 0.2123, 0.3977]], "relaxed_in": "r²SCAN+rVV10", "starting_structure": "a calculated one from the Materials Project"}, "values": {"filled_shells": {"K 3p": {"electrons_per_atom": 6.0, "centre_eV": -13.18, "lower_mark_eV": -13.6, "upper_mark_eV": -12.8}, "As 4s": {"electrons_per_atom": 1.8, "centre_eV": -10.2, "lower_mark_eV": -13.7, "upper_mark_eV": -4.1}, "As 4p": {"electrons_per_atom": 2.9, "centre_eV": null, "lower_mark_eV": null, "upper_mark_eV": -1.2}, "Se 4p": {"electrons_per_atom": 4.9, "centre_eV": -1.25, "lower_mark_eV": -3.7, "upper_mark_eV": -0.2}}, "shares_within_0.3_eV_of_the_valence_band_top_percent": {"Se 4p": 78, "As 4p": 12, "As 4s": 6, "the rest": 4}, "shares_within_0.3_eV_of_the_conduction_band_bottom_percent": {"Se 4p": 40, "As 4p": 32, "As 4s": 8, "the rest": 20}, "shares_of_the_highest_filled_state_percent": {"Se 4p": 78, "As 4p": 13, "As 4s": 6, "the rest": 3}, "shares_of_the_lowest_empty_state_percent": {"Se 4p": 43, "As 4p": 31, "As 4s": 9, "the rest": 17}}, "ground_state": {"method": "r²SCAN+rVV10", "program": "our DFT code", "energy_above_hull_meV_per_atom": 0, "magnetic_order": "none"}, "notes_on_the_results": {"notes": ["Part of As 4p lies far down, among the s bands, which pull its lower mark down to −9.8 eV, and can pull its centre too, which comes out at −3.46 eV, so neither is given as a value.", "The highest energy at which K 3p holds most of the states is −12.67 eV, and the next band begins 1.00 eV above that."]}, "run_times": {"this_property": ["Our DFT code, r²SCAN+rVV10 single point with density of states (28 atoms, 3×3×3 k-mesh, 6×6×6 k-mesh for the density of states): 1.8 min on 16 vCPUs (AMD EPYC)."]}}